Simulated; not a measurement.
{"formula": "CeSiO4", "space_group": "I4_1/amd", "property": "Seebeck coefficient against doping and temperature", "of": {"carriers": "holes"}, "method": {"name": "Boltzmann equation at a constant relaxation time, on r²SCAN's bands with spin–orbit coupling", "program": "The DFT code and BoltzTraP2 26.3.1", "known_error": "In our only tests with gaps over 1 eV in r²SCAN, on three oxides and TiCoSb, whose gaps reach 2.2 eV, it fell short of all 14 measured coefficients, typically by a third."}, "notes": ["BoltzTraP2 interpolated the bands from 215 k-points that symmetry leaves distinct, and misses further points near the edges by about 1 meV.", "Each mass is that of one parabolic band with as many holes and the same conductivity or Seebeck coefficient.", "The values without an axis are for grains of all orientations side by side.", "While one sign of carrier conducts, the coefficient depends on how the relaxation time changes with energy, and not on its length. The second set of values has scattering in proportion to the density of states, which in doped crystals missed measurements by more, nearly always falling short, and sometimes had the wrong sign.", "Doping only moves the Fermi level in the static crystal's bands, which is crude at 10²¹ per cm³. Phonon drag and polarons are left out, and whether the crystal can be so doped or so heated isn't calculated.", "The remaining notes are on the crystal's structure and ground state.", "The gap in r²SCAN is typically 20 to 30% too narrow, by our tests."], "caution": "Some of these results are doubtful; see the notes after them.", "values": {"net_doping_per_cm3": [1e+18, 1e+19, 1e+20, 1e+21], "seebeck_coefficient_microvolt_per_K": {"300 K": [753, 555, 356, 161], "600 K": [819, 621, 422, 226], "900 K": [856, 659, 461, 263]}, "seebeck_coefficient_with_scattering_by_density_of_states_microvolt_per_K": {"300 K": [734, 536, 339, 151], "600 K": [798, 600, 401, 204], "900 K": [835, 637, 439, 241]}, "seebeck_coefficient_by_axis_microvolt_per_K": {"a": {"300 K": [752, 554, 356, 160], "600 K": [816, 618, 420, 223], "900 K": [853, 656, 457, 260]}, "c": {"300 K": [758, 560, 361, 167], "600 K": [833, 635, 437, 241], "900 K": [871, 674, 476, 278]}}, "conductivity_over_relaxation_time_1e18_per_ohm_m_s": {"300 K": [0.013, 0.13, 1.3, 13], "600 K": [0.012, 0.12, 1.2, 12], "900 K": [0.011, 0.11, 1.1, 11]}, "conductivity_over_relaxation_time_by_axis_1e18_per_ohm_m_s": {"a": {"300 K": [0.017, 0.17, 1.7, 16], "600 K": [0.015, 0.15, 1.5, 15], "900 K": [0.014, 0.14, 1.4, 14]}, "c": {"300 K": [0.0065, 0.065, 0.65, 6.4], "600 K": [0.0064, 0.064, 0.64, 6.5], "900 K": [0.0065, 0.064, 0.64, 6.4]}}, "undoped_seebeck_coefficient_microvolt_per_K": {"900 K": 1006}, "undoped_seebeck_coefficient_with_scattering_by_density_of_states_microvolt_per_K": {"900 K": 1031}, "undoped_seebeck_coefficient_by_axis_microvolt_per_K": {"a": {"900 K": 1005}, "c": {"900 K": 1013}}, "undoped_conductivity_over_relaxation_time_1e18_per_ohm_m_s": {"900 K": 0.001}, "undoped_conductivity_over_relaxation_time_by_axis_1e18_per_ohm_m_s": {"a": {"900 K": 0.0013}, "c": {"900 K": 0.00059}}, "undoped_carriers_of_each_sign_per_cm3": {"900 K": 9e+16}, "fermi_level_below_the_valence_band_top_eV": {"300 K": [-0.17, -0.11, -0.05, 0.03], "600 K": [-0.38, -0.26, -0.14, -0.01], "900 K": [-0.61, -0.43, -0.25, -0.06]}, "conductivity_mass_in_electron_masses": {"300 K": [2.1, 2.1, 2.1, 2.2], "600 K": [2.3, 2.3, 2.3, 2.3], "900 K": [2.5, 2.5, 2.5, 2.5]}, "seebeck_mass_in_electron_masses": {"300 K": [7.5, 7.5, 7.4, 6.8], "600 K": [6.2, 6.2, 6.2, 6.0], "900 K": [5.6, 5.6, 5.6, 5.4]}, "highest_power_factor_over_relaxation_time_1e10_W_per_m_K2_s": {"300 K": 34, "600 K": 61, "900 K": 77}, "doping_at_that_power_factor_per_cm3": {"300 K": 9e+20, "600 K": 1e+21, "900 K": 1e+21}, "seebeck_coefficient_at_that_power_factor_microvolt_per_K": {"300 K": 171, "600 K": 226, "900 K": 263}, "gap_of_these_bands_eV": 1.74}, "structure": {"origin_choice": 2, "cell": {"a": 6.996, "c": 6.234}, "sites": [["Ce", "4a", 0, 0.75, 0.125], ["Si", "4b", 0, 0.25, 0.375], ["O", "16h", 0, 0.0712, 0.2066]], "relaxed_in": "r²SCAN", "starting_structure": "a measured one from the Crystallography Open Database"}, "ground_state": {"method": "r²SCAN", "program": "dft", "energy_above_hull_meV_per_atom": 22, "magnetic_order": "none"}, "notes_on_the_results": {"notes": ["The bands have a gap of 1.74 eV, against a gap of 1.85 eV without spin–orbit coupling. r²SCAN puts empty f bands too low and filled ones too high, so these results would be unreliable if the narrow f bands of Ce lay near a band edge, which this calculation doesn't tell.", "Within 0.3 eV of their top, the valence bands have maxima at Γ (one valley), at the zone-boundary point k = (0.5, 0, 0.5) (4 valleys) and at a point near k = (0, 0, 0.4) (2 valleys, 0.12 eV lower). Here k is in the reciprocal axes of the conventional cell. Valleys with a barrier of under 15 meV between them count as one.", "The undoped values hang on the gap, and the coefficient above all on the assumption that electrons and holes have the same relaxation time. At 900 K they hold only for a perfect crystal, since a real one's defects can outnumber so few carriers. At 900 K the coefficient can be tens of μV/K off, since the sums count no state over 18 kT from the Fermi level. At 300 and 600 K the gap is too wide for the sums to give them.", "The highest power factor is sought among the dopings of 10¹⁷ to 10²¹ per cm³ that give the coefficient the carriers' own sign, and leave the Fermi level within 0.5 eV of the gap. At 600 and 900 K it is still rising at one of those limits."]}, "run_times": {"this_property": ["r²SCAN+SOC single point with band energies, 3 runs (12 atoms, 4×4×4 k-mesh): from 10 s (bands at 36 k-points) to 24 s (bands at 142 k-points) on 16 vCPUs (AMD EPYC), summing to 50 s.", "BoltzTraP2, band interpolation and Boltzmann transport (12 atoms, 22 bands, 215 irreducible k-points): 9 s on 4 vCPUs (AMD EPYC).", "BoltzTraP2, band interpolation and search for valleys (12 atoms, 22 bands, 215 irreducible k-points): 3 s on 4 vCPUs (AMD EPYC).", "Together these used 14 vCPU-minutes."]}}